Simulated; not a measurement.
{"formula": "Cs2ZnH4", "space_group": "Pnma", "property": "large polarons", "method": {"name": "r²SCAN, by Fröhlich's model and Feynman's solution of it, from the band masses, the Born charges and the vibrations at Γ", "program": "dft", "known_error": "In our tests on six simple semiconductors and halides, the electrons' coupling lay within 20% of the value that follows from measurements in five (listed by Devreese, arXiv:cond-mat/0004497) and was half of it in CuCl (whose measured phonon we took from memory), and holes, edges of d or f bands and compounds of Pb, Bi or Po weren't tested."}, "notes": ["Masses are in electron masses, at the polar phonons' energy from each band edge, and α is the Fröhlich coupling. The model leaves out short-range forces, which can trap a carrier whatever its α.", "Here k is in the reciprocal vectors of the cell that is given.", "The remaining notes are on the crystal's structure and ground state.", "The gap in r²SCAN is typically 20 to 30% too narrow, by our tests."], "caution": "Some of these results are doubtful; see the notes after them.", "values": {"electron_frohlich_coupling": null, "electron_polaron_binding_meV": null, "electron_polaron_mass_m_e": null, "hole_frohlich_coupling": null, "hole_polaron_binding_meV": null, "hole_polaron_mass_m_e": null, "mean_longitudinal_polar_phonon_meV": 46}, "structure": {"cell": {"a": 8.596, "b": 6.292, "c": 11.057}, "sites": [["Cs", "4c", 0.0169, 0.25, 0.1841], ["Cs", "4c", 0.3408, 0.25, 0.9042], ["Zn", "4c", 0.2539, 0.25, 0.5846], ["H", "4c", 0.194, 0.25, 0.4423], ["H", "4c", 0.4452, 0.25, 0.5952], ["H", "8d", 0.184, 0.0356, 0.6512]], "relaxed_in": "r²SCAN", "starting_structure": "a calculated one from the Materials Project"}, "ground_state": {"method": "r²SCAN", "program": "dft", "energy_above_hull_meV_per_atom": 0, "magnetic_order": "none"}, "notes_on_the_results": {"notes": ["ε∞ is 3.06 and ε₀ is 7.17, and 1/ε∞ − 1/ε₀, as a mean over directions, is 0.187. The longitudinal polar modes that screen most lie between 15 and 183 meV. One mean stands for them only roughly.", "Electrons, at a point near k = (0.22, 0, 0): the conductivity mass is 0.59, and α uses ⟨√m⟩² = 0.60. Summed over the polar modes, α is 2.80, and with a mean phonon of 46 meV the length √(ħ/2mω) is 11.8 Å. The polaron is bound by 133 meV, and its mass is 1.1. None of these numbers for the electrons counts as a value, since in r²SCAN another valley at a point near k = (0, 0.38, 0), or a flat stretch of the band, lies within 0.05 eV of their edge, and the model leaves that out.", "Holes, at Γ: the conductivity mass is 0.23, and α uses ⟨√m⟩² = 2.5. Summed over the polar modes, α is 5.70, and with a mean phonon of 46 meV the length √(ħ/2mω) is 5.8 Å. The polaron is bound by 289 meV, and its mass is 0.35. With the band's anisotropy, the coupling is taken to add to the polaron's mass as α = 2.26 would in a round band. By direction and band, the masses run from about 1.5 to 15 or more, so one mass stands for them only roughly. The polaron's binding and mass are unsure, since so strongly coupled a carrier may well trap itself and hop, which a large polaron's model doesn't describe. None of these numbers for the holes counts as a value, since in some directions their band turns back short of the energy at which its mass is fitted, which can make the conductivity mass several times too light, and since in r²SCAN another valley at a point near k = (0, 0.18, 0.34), or a flat stretch of the band, lies within 0.05 eV of their edge, and the model leaves that out."]}, "run_times": {"this_property": ["r²SCAN DFPT Γ-point phonons, permittivity and Born charges with their ground state (28 atoms, 16 k-points, further k-points of its own for the field's response): 49 s on 16 vCPUs (AMD EPYC).", "r²SCAN single point with band energies, 7 runs (28 atoms, 16 k-points): from 8 s (bands at 11 k-points) to 21 s (bands at 99 k-points) on 16 vCPUs (AMD EPYC), summing to 73 s.", "r²SCAN single point with band energies (28 atoms, 16 k-points, bands at 1 k-point): 14 s on 4 vCPUs (AMD EPYC).", "Together these used 33 vCPU-minutes."]}}